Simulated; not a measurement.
{"material": "amorphous Ge₆Te₆₀Se₃₄", "nominal_atomic_percent": {"Ge": 6.0, "Se": 34.0, "Te": 60.0}, "how_its_cells_were_made": "A learned potential (a NEP) cooled 6 melts of about 100 atoms (starting temperature 1200 K) at 0.7 K/ps, under 0.3 GPa, and another, PET-MAD, annealed them. VASP, in r²SCAN+rVV10 without spin, then relaxed each glass's atoms and volume at 0 K. The melts were cooled under a load, which was chosen to bring six trial glasses near their measured densities. So fast a quench leaves more disorder than a real glass has, and the composition may really crystallise or unmix.", "cells": 6, "density": {"method": "The volume that VASP's r²SCAN+rVV10 gave after the learned potential's quench.", "known_error": "It was about 4% under the measured density in 32 chalcogenide glasses and films.", "g_per_cm3": 5.21}, "thermal_conductivity": {"method": "Calculated by the harmonic theory of Allen and Feldman, in r²SCAN+rVV10 without spin, by our plane-wave PAW DFT code. That relaxed each cell's atoms again at its volume, to 0.003 eV/Å, and found its force constants by perturbation theory, at 300 eV and Γ. They were interpolated to 4×4×4 wavevectors, with the long-ranged forces of the Born charges. Those forces are left out in cells 2, 3, 4 and 6, where the filled and empty levels at that k-point, which may be a defect's, lie within 0.5 eV, and the levels there are smeared by 0.05 eV. A mode's diffusivity sums its couplings to the others by the heat flux, and we gave that sum's delta function a Gaussian's standard deviation of 0.27 to 0.29 meV, which is four spacings of the lower half of the modes. The modes have Bose–Einstein statistics, and the structure is frozen at every temperature. Anharmonicity, the long free paths of sound waves, any electrons' heat and a film's interfaces are left out.", "known_error": "It usually reads low, and it failed its check on changes. For about 35 chalcogenide glasses and films at room temperature, it gave a median of about 0.75 of the measured value, and 0.6 to 1.15 for eight in ten. Most bulk selenides read about 0.7, as did Ge₂Sb₂Te₅, the best-measured film, while one laboratory's films and two Te-rich glasses mostly read high. It followed the changes among bulk Ge–Ga–Se glasses, but among like tellurides it did worse than assuming none. Other temperatures are unchecked, and many such glasses soften or crystallise below 600 K.", "numerical_tests": "In tests on about ten chalcogenide cells, another k-point moved the value at 300 K by up to 4%, and the recommended 500 eV by about 1% at most. Leaving out the Born charges' forces lowered it by 2 to 6%. VASP's force constants, with our own sum, gave 7% more in one cell. Twice the atoms moved GeSe₂'s by −1 ± 3%.", "cautions": ["Some of these results are doubtful; see the notes after them."], "at_300_k_w_per_m_k": 0.131, "its_standard_error_over_the_cells": 0.003, "by_cell_at_300_k_w_per_m_k": {"1": 0.132, "2": 0.133, "3": 0.132, "4": 0.144, "5": 0.123, "6": 0.123}, "thermal_diffusivity_at_300_k_mm2_per_s": 0.112, "by_temperature_w_per_m_k": {"100 K": 0.125, "150 K": 0.129, "200 K": 0.13, "250 K": 0.131, "300 K": 0.131, "400 K": 0.132, "500 K": 0.132, "600 K": 0.132}, "notes_on_the_results": {"cautions": ["In cells 4 and 5, some interpolated modes away from Γ are imaginary, and are left out."]}}, "minimum_thermal_conductivity": {"method": "Cahill and Pohl's formula, for comparison, with the speeds of sound from Voigt's averages of VASP's r²SCAN+rVV10 elastic constants. For those a learned potential proposed how the ions follow a strain.", "known_error": "It reads high. For about 35 chalcogenides, the value at 300 K was a median 1.3 times the measured one, and 1.1 to 2.1 for eight in ten. Such cells' Young's moduli average about 14% under the measured ones, so the speeds are probably a little low.", "longitudinal_and_transverse_speeds_km_per_s": [2.04, 1.07], "at_300_k_w_per_m_k": 0.22, "at_high_temperature_w_per_m_k": 0.22}, "thermodynamics": {"method": "Our harmonic sums over the same r²SCAN+rVV10 modes of our DFT code, at constant volume.", "known_error": "They weren't checked against measurements. They leave out anharmonicity, expansion, the glass transition and the configurational entropy.", "heat_capacity_j_per_g_k": {"100 K": 0.185, "150 K": 0.207, "200 K": 0.217, "250 K": 0.222, "300 K": 0.225, "400 K": 0.227, "500 K": 0.229, "600 K": 0.23}, "vibrational_entropy_at_300_k_j_per_k_and_mole_of_atoms": 48.5, "zero_point_energy_mev_per_atom": 19.7}, "vibrations": {"method": "Our sums over the same harmonic r²SCAN+rVV10 modes and Allen–Feldman diffusivities of our DFT code, with the cells pooled. A participation ratio is 1 where all atoms share a mode's energy equally.", "known_error": "They weren't checked against measurements. In four cells of various glasses, VASP's wavenumbers agreed within about 5 cm⁻¹ (root mean square). So small a cell describes the lowest band poorly, and overstates a localised mode's participation ratio.", "columns": ["per cent of the modes", "their mean diffusivity in mm²/s", "per cent of the conductivity at 300 K", "their mean participation ratio at Γ", "per cent of the infrared intensity at Γ, by the Born charges of cells 1 and 5"], "by_wavenumber_per_cm": {"0 to 20": [4.3, 0.4, 16.0, 0.39, 1.1], "20 to 40": [13.2, 0.245, 29.6, 0.49, 4.2], "40 to 60": [15.1, 0.174, 24.0, 0.47, 6.0], "60 to 80": [14.3, 0.121, 15.7, 0.42, 9.0], "80 to 100": [11.1, 0.078, 7.9, 0.34, 9.5], "100 to 120": [6.9, 0.043, 2.7, 0.21, 9.8], "120 to 140": [4.1, 0.024, 0.9, 0.13, 10.4], "140 to 160": [6.4, 0.02, 1.1, 0.1, 8.7], "160 to 180": [6.8, 0.019, 1.1, 0.11, 8.1], "180 to 200": [5.5, 0.012, 0.6, 0.08, 7.1], "200 to 220": [4.8, 0.006, 0.3, 0.06, 5.1], "220 to 240": [1.7, 0.003, 0.0, 0.03, 2.0], "240 to 260": [1.9, 0.004, 0.1, 0.05, 7.1], "260 to 280": [1.9, 0.004, 0.1, 0.05, 5.5], "280 to 300": [1.5, 0.003, 0.0, 0.04, 5.5], "300 to 320": [0.4, 0.002, 0.0, 0.04, 0.9]}}, "run_times": ["r²SCAN+rVV10 relaxation, perturbation theory with a field and Allen–Feldman sums in our DFT code, 2 runs (100 atoms): 3,053 to 3,878 s each on 16 vCPUs (AMD EPYC).", "r²SCAN+rVV10 relaxation, perturbation theory and Allen–Feldman sums in our DFT code, 4 runs (100 atoms): 2,888 to 3,611 s each on 16 vCPUs (AMD EPYC)."]}